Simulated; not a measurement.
{"formula": "In2O3", "space_group": "Ia-3", "property": "a dopant's or impurity's charge states, levels and formation energy", "of": {"defect": "interstitial B"}, "series": ["Guests between the atoms in In2O3 (Ia-3)", "B between the atoms in different crystals"], "results": {"r²SCAN": {"method": {"name": "r²SCAN supercell at one k-point, searched from several starting structures in PBEsol, corrected for its size, and set against HSE06's band edges, with the energies of the states that are stable or nearly so from a larger supercell of 160 atoms", "program": "VASP 6.6.1 for the supercells and the alignment of the band edges, and our DFT code for the host's permittivities, gap in HSE06 and competing phases, with our own scripts for the search, the relaxations and the size correction", "known_error": "As it's run here, against 10 measured levels of interstitials (all in Si or Ge), this method was 0.08 eV off on average, or 7% of the gap (18% at worst), where guessing mid-gap is 27% off. Any that it didn't find in the gap (2) count as at its edge. That passed our mark. The tests of the method as it's run here weren't blind: the calculation, and our rules for which values count, were refined after results on those cases had been seen, though nothing was fitted to them. Formation energies were checked only for 8 interstitial 3d metals in Si, and were 0.43 eV (16%) from measured ones on average, and mostly too low.", "formation_energies": "They are VASP's, all lowered by 0.20 eV, which is our DFT code's difference from it on single points at a charge of +3, each with its own elements. That is because VASP's PAW files here are lighter."}, "values": {"host_band_gap_in_HSE06_eV": 2.6, "stable_charges": [3, 2, 1, 0], "transition_levels": [{"charges": "+3/+2", "rests_on": "a hydrogen-like model with r²SCAN's band mass", "above_valence_band_eV": 2.38, "below_conduction_band_eV": 0.23, "kind": "shallow donor"}, {"charges": "+2/+1", "rests_on": "a hydrogen-like model with r²SCAN's band mass", "above_valence_band_eV": 2.5, "below_conduction_band_eV": 0.1, "kind": "shallow donor"}, {"charges": "+1/0", "rests_on": "a hydrogen-like model with r²SCAN's band mass", "above_valence_band_eV": 2.58, "below_conduction_band_eV": 0.03, "kind": "shallow donor"}], "formation_energy_with_fermi_level_at_valence_band_top_eV": {"+3": -6.06, "+2": -3.68, "+1": -1.18, "0": 1.4}, "formation_energy_with_fermi_level_in_mid_gap_eV": -2.15, "growth_for_these_energies": {"favours_the_defect": "most", "chemical_potentials_from_elements_at_0_K_eV": {"B": -2.19}, "in_equilibrium_with": ["solid InO from Alexandria", "solid InBO₃ from the Materials Project"]}}, "bader_charges": {"method": "Bader's partition of r²SCAN's density in our DFT code, on VASP's structures and spins, in units of e. They are usually much smaller than formal charges.", "by_the_cell's_charge": {"+3": {"guest": 2.41, "nearest_neighbours": [{"element": "O", "count": 4, "mean_charge": -1.47, "in_the_perfect_crystal": -1.3}]}}}, "second_code": {"method": "Our DFT code repeated the stable states in r²SCAN as single points on VASP's structures and spins, with its own PAW files and its own energies of the elements. It then searched each for a lower electronic state, with the spin free and the atoms held. The structures, the band edges, any change in a larger supercell and any hydrogen-like estimate are taken from the first calculation, so those aren't checked.", "formation_energy_from_the_elements_in_mid_gap": {"VASP_eV": -4.14, "dft_eV": -4.34, "difference_as_percent": -4.8}, "search_by_charge": {"+3": "It found no state more than 0.05 eV lower."}}}, "HSE06": {"method": {"name": "HSE06 supercell at one k-point, with the atoms relaxed from where r²SCAN left them after a search in PBEsol, and corrected for its size, with r²SCAN's changes of energy in a larger supercell of 160 atoms", "program": "Our DFT code, after the semilocal runs in VASP 6.6.1, with our own scripts for the search, the relaxations and the size correction", "known_error": "As it's run here, against 9 measured levels of interstitials (all in Si or Ge), this method was 0.13 eV off on average, or 12% of the gap (28% at worst), where guessing mid-gap is 26% off. Any that it didn't find in the gap (2) count as at its edge. That missed our pass mark, since it lacked over a fifth of the levels. It gave no value for 1 more. The tests of the method as it's run here weren't blind: the calculation, and our rules for which values count, were refined after results on those cases had been seen, though nothing was fitted to them."}, "values": {"host_band_gap_eV": 2.61, "stable_charges": [3, 2, 1, 0], "transition_levels": [{"charges": "+3/+2", "rests_on": "a hydrogen-like model with r²SCAN's band mass", "above_valence_band_eV": 2.38, "below_conduction_band_eV": 0.23, "kind": "shallow donor"}, {"charges": "+2/+1", "rests_on": "a hydrogen-like model with r²SCAN's band mass", "above_valence_band_eV": 2.51, "below_conduction_band_eV": 0.1, "kind": "shallow donor"}, {"charges": "+1/0", "rests_on": "a hydrogen-like model with r²SCAN's band mass", "above_valence_band_eV": 2.58, "below_conduction_band_eV": 0.03, "kind": "shallow donor"}]}}, "DD-RSH-CAM": {"method": {"name": "DD-RSH-CAM supercell at one k-point, with the atoms relaxed from where r²SCAN left them after a search in PBEsol, and corrected for its size, with r²SCAN's changes of energy in a larger supercell of 160 atoms", "program": "Our DFT code, after the semilocal runs in VASP 6.6.1, with our own scripts for the search, the relaxations and the size correction", "known_error": "As it's run here, against 9 measured levels of interstitials (all in Si or Ge), this method was 0.23 eV off on average, or 20% of the gap (54% at worst), and mostly too high, where guessing mid-gap is 26% off. Any that it didn't find in the gap (2) count as at its edge. That missed our pass mark, since it lacked over a fifth of the levels. It gave no value for 1 more. The tests of the method as it's run here weren't blind: the calculation, and our rules for which values count, were refined after results on those cases had been seen, though nothing was fitted to them."}, "values": {"host_band_gap_eV": 3.68, "stable_charges": [3, 2, 1, 0], "transition_levels": [{"charges": "+3/+2", "rests_on": "a hydrogen-like model with r²SCAN's band mass", "above_valence_band_eV": 3.45, "below_conduction_band_eV": 0.23, "kind": "shallow donor"}, {"charges": "+2/+1", "rests_on": "a hydrogen-like model with r²SCAN's band mass", "above_valence_band_eV": 3.58, "below_conduction_band_eV": 0.1, "kind": "shallow donor"}, {"charges": "+1/0", "rests_on": "a hydrogen-like model with r²SCAN's band mass", "above_valence_band_eV": 3.65, "below_conduction_band_eV": 0.03, "kind": "shallow donor"}]}}}, "agreement": "The functionals r²SCAN, HSE06 and DD-RSH-CAM agree that this defect can turn positive (a donor level), and that it is stable at a charge of +3, +2, +1 and 0. A level counts here however deep it is, and needn't dope the crystal. Of the levels that can be compared, (+3/+2) differs most: r²SCAN, HSE06 and DD-RSH-CAM make it shallow by the same hydrogen-like model, and differ by 3% of the gap. These results aren't independent: the hybrids start from r²SCAN's structures and spins, or from each other's, and try no other charge, and r²SCAN takes HSE06's band edges.", "formation_energy_from_the_elements_in_mid_gap": {"about": "The guest comes from its element at 0 K, and any atom that it replaces returns to its own, so no compound limits their chemical potentials. The Fermi level is in the middle of HSE06's gap, and each method has its own lowest charge there. The elements have r²SCAN's structures and magnetic orders in each method, but for weak moments and moves worth under 0.05 eV, and any change that r²SCAN found in a larger supercell is added in each. Unless it's noted otherwise, the r²SCAN and rev-vdW-DF2 values are VASP's, shifted by our DFT code's difference from it on single points in r²SCAN. The HSE06 value comes from the same code and supercells as its levels, with no dispersion forces. The rev-vdW-DF2 value comes from single points in VASP on r²SCAN's structures and spins, at each charge within 0.5 eV of the lowest in r²SCAN. HSE06's and rev-vdW-DF2's formation energies haven't been checked against measurements.", "r²SCAN": {"program": "VASP, shifted towards our DFT code", "charge": 3, "energy_eV": -4.34}, "HSE06": {"program": "our DFT code", "charge": 3, "energy_eV": -4.62, "by_charge_with_fermi_level_at_valence_band_top_eV": {"+3": -8.53}}, "rev-vdW-DF2": {"program": "VASP, shifted towards our DFT code", "charge": 3, "energy_eV": -4.09}, "agreement": {"on_the_sign": "they agree", "spread_eV": 0.53, "spread_as_percent_of_the_mean_size": 12}}, "explaining_quantities": {"about": "These are for the first supercell, and the charges that came out stable, except those whose energy is only an estimate. Each functional relaxes from the last one's structure, and stops once it's predicted to gain under 8 meV more (16 in r²SCAN, after its first step), so distances may be a few hundredths of an Å off its own minimum, or still the last one's. One k-point can split bonds that should be equal, by as much as 6% for a soft centre in a narrow gap, and so a splitting of that size doesn't show a real distortion. A guest's move off its site may be false too. Orbitals are Kohn–Sham ones at the supercell's one k-point, which misses the band edges, and count from that functional's own valence-band top with no correction for the cell's charge, so they aren't transition levels. The nearest atoms needn't all be bonded.", "host_band_edges_on_r²SCAN's_structure_with_the_mean_potentials_aligned": {"r²SCAN": {"valence_band_top_eV": 0.0, "conduction_band_bottom_eV": 1.66}, "HSE06": {"valence_band_top_eV": -0.75, "conduction_band_bottom_eV": 1.85}}, "host_static_permittivity_in_r²SCAN_principal_values": [10.5, 10.5, 10.5], "r²SCAN": {"moments_and_shares": "within VASP's atomic spheres", "by_charge": {"+3": {"nearest_atoms_Å": {"O": [1.49, 1.49, 1.5, 1.5]}, "largest_move_of_a_host_atom_Å": 0.86, "the_cell's_moment_μB": 0, "highest_filled_orbital": {"eV": -0.09, "percent_on_the_guest": 0}, "lowest_empty_orbital": {"eV": 2.41, "percent_on_the_guest": 0}}}}, "HSE06": {"moments_and_shares": "Hirshfeld's and Voronoi's, in our DFT code", "by_charge": {"+3": {"nearest_atoms_Å": {"O": [1.48, 1.49, 1.5, 1.5]}, "largest_move_of_a_host_atom_Å": 0.86, "the_cell's_moment_μB": 0, "highest_filled_orbital": {"eV": -0.09, "percent_on_the_guest": 0}, "lowest_empty_orbital": {"eV": 3.38, "percent_on_the_guest": 0}}}}, "DD-RSH-CAM": {"moments_and_shares": "Hirshfeld's and Voronoi's, in our DFT code", "by_charge": {"+3": {"nearest_atoms_Å": {"O": [1.47, 1.48, 1.49, 1.49]}, "largest_move_of_a_host_atom_Å": 0.87, "the_cell's_moment_μB": 0, "highest_filled_orbital": {"eV": -0.08, "percent_on_the_guest": 0}, "lowest_empty_orbital": {"eV": 4.49, "percent_on_the_guest": 0}}}}}, "structure": {"host": {"relaxed_in": "r²SCAN", "relaxed_by": "our DFT code", "cell": {"a": 10.157}, "sites": [["In", "8a", 0, 0, 0], ["In", "24d", 0.2839, 0, 0.25], ["O", "48e", 0.0954, 0.1401, 0.6322]], "starting_structure": "a measured one from the Crystallography Open Database"}, "defect_in_r²SCAN": {"supercell_vectors_Å": [[0.0, 0.0, -10.157], [0.0, 10.157, 0.0], [10.157, 0.0, 0.0]], "the_16_nearest_atoms_from_the_guest_by_charge_Å": {"+3": [["O", 0.83, -0.82, -0.92], ["O", 0.83, 0.83, 0.92], ["O", -0.84, -0.93, 0.83], ["O", -0.84, 0.93, -0.83], ["In", 2.66, 0.0, 0.0], ["In", -2.7, 0.0, 0.0], ["In", -0.52, -0.11, -2.7], ["In", -0.52, 0.1, 2.7], ["In", -0.5, 2.68, 0.39], ["In", -0.5, -2.69, -0.38], ["O", -1.89, -1.41, -1.57], ["O", -1.89, 1.4, 1.58], ["O", 0.94, 1.3, -3.52], ["O", 3.27, 1.34, -1.57], ["O", 0.93, -1.31, 3.52], ["O", 3.27, -1.34, 1.58]]}}}, "notes": {"on all the methods": ["Charges from +3 to −1 were calculated, in a supercell of 80 atoms whose images lie 10.2 Å apart. There, at one mean-value k-point, away from Γ, VASP relaxed 35 defect structures with PBEsol, and then, with r²SCAN, the best at each charge that the defect held. A relaxation stops, often at its first step in the second functional, once it is predicted to gain under 4 meV more in the first or 8 meV in the second (16 after its first step), and that gain is counted. One that runs out of steps may have up to 50 meV left. The size correction (after Kumagai and Oba) uses a static permittivity of 10.5. Of the structures in PBEsol, 12 began from random places, at a charge of +3. Where PBEsol left other forms near the best there, the lowest few were relaxed in r²SCAN too. Last, two in PBEsol began from the best structure of a nearby charge. That stage found no clearly lower state that is counted. Since the first supercell's size can decide between close structures, one more of them, at a charge of +3, was relaxed in r²SCAN in a larger one too. No clearly lower state came of that.", "Only its likeliest places and some random ones were calculated, so a lower one may have been missed.", "A guest that takes a host atom's site, and leaves that atom between the others, can count as this defect too, but the search often misses such forms. The values aren't compared with those of the two as separate defects, which may cost less.", "Only the nearest neighbours are listed, so longer bonds may be left out.", "Every value leaves out spin–orbit coupling, which in r²SCAN hardly changes the host's gap.", "The host was relaxed with its symmetry kept. On a coarser k-mesh that both codes took, VASP's gap with the supercell's PAW files differs from our DFT code's in HSE06 by +0.003 eV (+0.1%), and in DD-RSH-CAM by −0.003 eV (−0.1%).", "DD-RSH-CAM's share of exact exchange comes from the electronic permittivity in r²SCAN, and wasn't made self-consistent. Fitted to the screening in the random-phase approximation on r²SCAN's bands, its inverse range is 1.40 Å⁻¹.", "The search can still miss a lower structure. In 91 settled defects of a random sample, twelve further random starting structures at each charge that they held lowered the least energy at some Fermi level by over 0.1 eV in 11, in r²SCAN's first supercell. The median of those falls was 0.4 eV (17% of the gap), and the largest 1.9 eV. Counting unstable charges too, 27 of 424 states fell by over 0.1 eV. This record's values include no such further random structures.", "To scale any error here, 0.1 eV is 3.8% of this crystal's gap in HSE06. The tests and other runs of ours that the methods' notes cite mostly used earlier builds of the programs."], "on r²SCAN": ["Aligned by the mean electrostatic potential, HSE06's valence-band top lies 0.75 eV below r²SCAN's, and its conduction-band bottom 0.19 eV above r²SCAN's, whose gap is 1.66 eV with the supercell's settings. Unless it is said below, a deep level stays put while those edges move, so its depth changes by that edge's shift.", "With r²SCAN, VASP also relaxed the states that are stable or nearly so in a larger supercell, of 160 atoms whose images lie 14.4 Å apart, and corrected them likewise. That changed their energies by −0.04 eV at +3. The results include those changes, while the structures are the first cell's. Any other charge takes the change of the nearest one that was repeated. Counting from the valence-band top, the first cell alone gave (+3/+2) shallow, about 0.23 eV from the conduction-band bottom by a hydrogen-like model; (+2/+1) shallow, about 0.1 eV from the conduction-band bottom by a hydrogen-like model; (+1/0) shallow, about 0.026 eV from the conduction-band bottom by a hydrogen-like model.", "The level (+3/+2) is shallow: no deeper state of its electron was found by a search that began in PBEsol, and a hydrogen-like model with a calculated band mass of 0.21 free-electron masses binds it by roughly 0.23 eV. The level (+2/+1) is shallow: no deeper state of its electron was found by a search that began in PBEsol, and a hydrogen-like model with a calculated band mass of 0.21 free-electron masses binds it by roughly 0.1 eV. The level (+1/0) is shallow: no deeper state of its electron was found by a search that began in PBEsol, and a hydrogen-like model with a calculated band mass of 0.21 free-electron masses binds it by roughly 0.026 eV.", "At a charge of +3, it has 4 O at 1.50 Å, and 2 O atoms have moved 0.9 Å towards it.", "From its element at 0 K, whatever else that would form, it costs 2.19 eV less.", "With the Fermi level at the valence-band top, the formation energy is 8.87 eV at a charge of −1. By these runs that charge is never stable, and in a larger cell the defect may not keep it.", "O₂ is taken as no richer than at 1000 K and 1 bar, and all else is at 0 K. With the Fermi level less than 2.02 eV above the valence-band top its energy is below zero, so it would form until it had pushed the Fermi level back.", "The size correction reaches 1.6 eV in the first supercell, so the energy at a charge of +3 is less sure. HSE06 often makes so wide a gap too narrow, by a few tenths of an eV or, in the widest, by over 2 eV, so levels may lie further from one edge or both than is given, and one just inside the true gap may be missed. The edges' error also passes into the formation energies of charged states, and of those with a shallow or localised carrier.", "The chemical potentials rest on energies at 0 K in r²SCAN, by our DFT code, of the elements, the host and any competing phases, each relaxed within its symmetry and searched for lower magnetic states in small cells. Those phases were picked from lists of known and predicted crystals by earlier calculations and learned potentials' estimates, so one may have been missed. Unmeasured cells that seem to be only the host with a little of the guest weren't counted.", "The potentials depend on a compound of which our lists have no measured structure. If it isn't really so stable, the defect would usually cost less."], "on HSE06": ["Our DFT code then relaxed the perfect cell and six of the defect's structures in HSE06, on the same lattice. The perfect cell's atoms hardly moved. The valence-band top and the gap of 2.61 eV are HSE06's by our DFT code for the crystal's own cell, whose atoms were relaxed likewise, but on a k-mesh and with its symmetry kept. That hardly changed the gap.", "At each structure's end our DFT code searched for a lower electronic state, with the net spin free. The atoms were held in that search, so it can miss a state that is lower only once they have moved. For the states that count it found none more than 0.03 eV lower.", "With r²SCAN, VASP also relaxed the states that are stable or nearly so in a larger supercell, of 160 atoms whose images lie 14.4 Å apart, and corrected them likewise. That changed their energies by −0.04 eV at +3. HSE06 wasn't run in that cell, and its energies at those charges are given the same changes. Any other charge takes the change of the nearest one that was repeated.", "As the Fermi level rises through the gap, the defect's charge goes from +3 to +2, then +1, then 0. (+3/+2) is shallow: no deeper state of its electron was found, and a hydrogen-like model with a calculated band mass of 0.21 free-electron masses binds it by roughly 0.23 eV. (+2/+1) is shallow: no deeper state of its electron was found, and a hydrogen-like model with a calculated band mass of 0.21 free-electron masses binds it by roughly 0.1 eV. (+1/0) is shallow: no deeper state of its electron was found, and a hydrogen-like model with a calculated band mass of 0.21 free-electron masses binds it by roughly 0.026 eV. No negative state was found to be stable in the gap.", "Counting from the valence-band top, the study from r²SCAN's energies, in the same gap, has (+3/+2) shallow, about 0.23 eV from the conduction-band bottom by a hydrogen-like model; (+2/+1) shallow, about 0.1 eV from the conduction-band bottom by a hydrogen-like model; (+1/0) shallow, about 0.026 eV from the conduction-band bottom by a hydrogen-like model.", "At a charge of +3, it has 4 O at 1.49 Å, and 2 O atoms have moved 0.9 Å towards it.", "In HSE06 some of the charge is in a band at a charge of +2 and +1, so those are left out.", "The defect's own relaxation in HSE06 gained 0.03 eV at +3, 0.06 eV at 0 and 0.05 eV at −1.", "These further numbers aren't settled. States at a charge of +2 and +1 aren't counted, since some of the charge is in a band. If they are counted, then by HSE06's own states, at +3, +2, +1, 0 and −1, (+3/+2) lies 0.03 eV inside the conduction band, and (+2/+1) lies 1.38 eV inside the conduction band. The energy of so spread an electron depends on the cell. At its one k-point, the perfect crystal's lowest empty level lies 0.93 eV above the conduction-band bottom, and the electron gains up to 0.12 eV by exchange with itself.", "A shallow level's depth isn't the hybrid's own, since the model takes the mass and permittivity that the study in r²SCAN used. HSE06 often makes so wide a gap too narrow, by a few tenths of an eV or, in the widest, by over 2 eV, so levels may lie further from one edge or both than is given, and one just inside the true gap may be missed."], "on DD-RSH-CAM": ["Our DFT code then relaxed the perfect cell and six of the defect's structures in DD-RSH-CAM, on the same lattice. The perfect cell's atoms moved by up to 0.01 Å, which gained 0.03 eV, and the defect's structures were given the same moves beforehand. The valence-band top and the gap of 3.68 eV are DD-RSH-CAM's by our DFT code for the crystal's own cell, whose atoms were relaxed likewise, but on a k-mesh and with its symmetry kept. That hardly changed the gap. DD-RSH-CAM's share of exact exchange falls from 100% at short range to 23% at long range, which is the inverse of the crystal's electronic permittivity, and is half way between at 0.3 Å.", "At each structure's end our DFT code searched for a lower electronic state, with the net spin free. The atoms were held in that search, so it can miss a state that is lower only once they have moved. For the states that count it found none more than 0.03 eV lower.", "With r²SCAN, VASP also relaxed the states that are stable or nearly so in a larger supercell, of 160 atoms whose images lie 14.4 Å apart, and corrected them likewise. That changed their energies by −0.04 eV at +3. DD-RSH-CAM wasn't run in that cell, and its energies at those charges are given the same changes. Any other charge takes the change of the nearest one that was repeated.", "As the Fermi level rises through the gap, the defect's charge goes from +3 to +2, then +1, then 0. (+3/+2) is shallow: no deeper state of its electron was found, and a hydrogen-like model with a calculated band mass of 0.21 free-electron masses binds it by roughly 0.23 eV. (+2/+1) is shallow: no deeper state of its electron was found, and a hydrogen-like model with a calculated band mass of 0.21 free-electron masses binds it by roughly 0.1 eV. (+1/0) is shallow: no deeper state of its electron was found, and a hydrogen-like model with a calculated band mass of 0.21 free-electron masses binds it by roughly 0.026 eV. No negative state was found to be stable in the gap.", "Counting from the valence-band top, the study from r²SCAN's energies, in HSE06's gap of 2.6 eV, has (+3/+2) shallow, about 0.23 eV from the conduction-band bottom by a hydrogen-like model; (+2/+1) shallow, about 0.1 eV from the conduction-band bottom by a hydrogen-like model; (+1/0) shallow, about 0.026 eV from the conduction-band bottom by a hydrogen-like model.", "At a charge of +3, it has 4 O at 1.48 Å, and 2 O atoms have moved 0.9 Å towards it.", "In DD-RSH-CAM some of the charge is in a band at a charge of +2, +1, 0 and −1, so those are left out.", "The defect's own relaxation in DD-RSH-CAM gained 0.10 eV at +3.", "These further numbers aren't settled. States at a charge of +2, +1 and 0 aren't counted, since some of the charge is in a band. If they are counted, then by DD-RSH-CAM's own states, at +3, +2, +1, 0 and −1, (+3/+2) lies 0.22 eV below the conduction-band bottom, (+1/0) lies 1.10 eV inside the conduction band and (+2/+1) lies 1.38 eV inside the conduction band. The energy of so spread an electron depends on the cell. At its one k-point, the perfect crystal's lowest empty level lies 0.96 eV above the conduction-band bottom, and the electron gains up to 0.41 eV by exchange with itself.", "A shallow level's depth isn't the hybrid's own, since the model takes the mass and permittivity that the study in r²SCAN used. In our tests on oxides of Zn, Cd or main-group metals, DD-RSH-CAM's gap was usually wider than the measured one, in nine of them by 0.7 eV on average. So this gap may be too wide, and levels may lie nearer one edge or both than is given."]}, "run_times": ["HSE06 single point, with a search for lower states, in our DFT code (80 atoms): 14 s on one H100.", "HSE06 relaxation, with a search for lower states, in our DFT code, 7 runs (80 to 81 atoms): 12 to 30 s each on one H200.", "HSE06 band edges of the host in our DFT code (40 atoms): 54 s on 16 vCPUs (AMD EPYC).", "HSE06 relaxation of the host's own cell in our DFT code (40 atoms): 105 s on 8 vCPUs (AMD EPYC).", "HSE06 band edges of the host in our DFT code (40 atoms): 225 s on 8 vCPUs (Intel Xeon).", "DD-RSH-CAM single point, with a search for lower states, in our DFT code (80 atoms): 454 s on 8 vCPUs (AMD EPYC).", "DD-RSH-CAM relaxation, with a search for lower states, in our DFT code, 7 runs (80 to 81 atoms): 15 to 41 s each on one H200.", "DD-RSH-CAM band edges of the host in our DFT code (40 atoms): 102 s on 16 vCPUs (AMD EPYC).", "DD-RSH-CAM relaxation of the host's own cell in our DFT code (40 atoms): 226 s on 8 vCPUs (Intel Xeon).", "DD-RSH-CAM band edges of the host in our DFT code (40 atoms): 318 s on 8 vCPUs (AMD EPYC).", "HSE06 single point of a reference in our DFT code (12 atoms): 20 s on 8 vCPUs (AMD EPYC).", "r²SCAN single point, with a search for lower states, in our DFT code, 2 runs (80 to 81 atoms): 42 to 73 s each on 8 vCPUs (AMD EPYC, Intel Xeon).", "r²SCAN single point of a reference in our DFT code (12 atoms): 4 s on 8 vCPUs (AMD EPYC)."]}